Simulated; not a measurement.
{"step": "Ti(HBr)(NH)Br2* → Ti(NH)Br2* + HBr*", "face": "TiN(100)", "about": "Part of a network of reactions for the thermal atomic layer deposition of TiN on itself. The slab was cut from the crystal at rev-vdW-DF2's lattice (a = 4.230 Å), and is 6.4 Å thick, with its lowest 50% of atoms held and N and Ti outermost. In rev-vdW-DF2 it had the lowest surface energy of 6 endings with the film's own formula, of 6 low-index faces that aren't polar, each in its smallest cell. In rev-vdW-DF2's tests of this slab with Cl, CO and an adatom, a finer k-mesh than the energies' moved an energy of adsorption by up to 0.03 eV (1.4%), a wider cell (where the site was the same) by 0.010 eV (0.5%), and more held layers by 0.12 eV (6.2%), where the percentages are of those energies' mean size. Its low work function can bring the program's warning of density in the vacuum, but 7.5 Å more vacuum moved the energies of NH₃, NH₂ and Br by under 0.001 eV (0.1% of their binding). Vibrations are taken on a rigid slab, so by the reduced mass the stretch of a bond to one of its N, other than H's, can be a quarter or more too low.", "method": "Plane-wave PAW DFT in our DFT code. rev-vdW-DF2 made the structures and vibrations, from starts that learned potentials proposed, and r²SCAN+rVV10, optB88-vdW and RPBE are single points on those structures. optB88-vdW is close kin to rev-vdW-DF2, so their agreement shows little, and RPBE has no dispersion, so it binds large fragments too weakly. A star marks what is adsorbed. Each fragment is alone in its cell on a clean face, where a film that grows is crowded and rough. Energies are electronic, with no zero-point energy unless they say so. The slab is Ti48N48, with its lowest 48 atoms held, in a cell of 1.07 nm² by 25 Å, with a dipole correction. Its k-mesh is 2×2 shifted for structures and 3×3 for energies, which are extrapolated from a Gaussian smearing of 0.2 eV. Each energy had a search for lower electronic states. rev-vdW-DF2's also tested for a magnet, and the other methods have spin only where it found one. Wavenumbers are with the slab held still, so by the reduced mass the stretch of a bond to one of its atoms is too low, by up to about half where that atom is much the lighter. Reactants and products are each at their lowest found, and apart, from runs that aren't among those timed here. Atoms count as bonded within 1.22 times the sum of their covalent radii plus 0.1 Å, and hollows of different stacking aren't told apart.", "search": "The learned potential PET-MAD began 18 scans and 40 guesses with the bonds half made, and refined the lowest, which it also tried at 24 other places. Another learned potential climbed from 32 copies of the lowest tops. DFT tried 1 of the lowest paths, and a lower one may exist. Moves between sites and conformers are taken to be faster than the step. One calculator jumped between all these structures, which is the likely cause of any warning on its trajectory's energy.", "known_errors": ["Against 15 barriers of small molecules on Ru, Rh, Ir and NiAl, derived from measurements (three are those of functionals that match molecular beams, one of them RPBE), the mean absolute error was 0.41 eV (46% of the mean size) in rev-vdW-DF2, 0.50 (55%) in r²SCAN+rVV10, 0.35 (39%) in optB88-vdW and 0.16 (18%) in RPBE. On average rev-vdW-DF2 put the 7 from the gas 0.56 eV (77%) too low, the 5 splittings on the surface 0.29 eV (31%) too low and the 3 recombinations 0.28 eV (22%) too high. In rev-vdW-DF2, 29 differences between them of over 0.2 eV (0.87 on average) were 58% off, and 86% had the right sign. So rev-vdW-DF2 missed our pass mark (0.2 eV and 25%, with differences under 50% off and 85% right in sign). RPBE met it. Trends between faces are barely tested. No measured case had a halogen, a precursor or a large ligand, or was on Mo or a silicide.", "In all 26 whole reactions that were checked against tabulated enthalpies (of metal halides, carbonyls and RuO₄), all four methods put the way from the gaseous precursor to the film too far uphill, by a mean 1.6 to 1.9 eV a molecule (47% to 57% of the mean size). Their spread doesn't show this error, and how it's shared among the steps is unknown.", "A random 162 steps were searched again on PET-MAD alone, about three times as hard and from another seed. In rev-vdW-DF2 its top was over 0.1 eV lower (about 14% of a typical barrier) in 24, and that much higher in 11. Only 10 of the lower ones were converged saddles that lead to the products, and those were at most 0.5 eV lower.", "As a test of the program alone, VASP made r²SCAN+rVV10 single points on the same structures for 1099 steps of smaller fragments without spin. Its barriers differed from our DFT code's by a mean 0.004 eV (0.6% of their mean size), and by at most 0.03."], "outcome": "The top is a saddle that was converged on DFT's forces, with a negative curvature along its mode. DFT relaxations from its two sides gave the structures before and after it. Those could stop at 0.05 eV/Å, so either may be a shelf and no true minimum.", "top_above_the_reactants_eV": {"rev-vdW-DF2": 0.09, "r²SCAN+rVV10": 0.11, "optB88-vdW": 0.06, "RPBE": -0.05, "range": "0.16 eV, of values near zero (0.05 eV without RPBE)"}, "rates": {"about": "By transition-state theory, at kT/h over the highest in free energy of the top and the two sides, with no tunnelling, diffusion or count of equivalent paths. Where two fragments meet, a constant is per site, and is to be multiplied by both coverages. The adsorbate's atoms vibrate harmonically on a rigid slab, with imaginary modes and those under 50 cm⁻¹ raised to that, which understates the entropy of what is loosely bound.", "°C": [200, 300, 400], "forward": {"rev-vdW-DF2_zero_point_change_to_the_top_eV": 0.01, "rev-vdW-DF2_prefactor_over_the_top_at_300_°C_per_s": "4.7e+12", "log10_rate_constant_per_s": {"rev-vdW-DF2": [11.6, 11.8, 12.0], "r²SCAN+rVV10": [11.4, 11.6, 11.8], "optB88-vdW": [11.8, 12.0, 12.1], "RPBE": [13.0, 13.0, 13.0], "range": [1.6, 1.4, 1.2], "range_without_RPBE": [0.4, 0.4, 0.3]}}}, "in_rev-vdW-DF2": {"apart": {"Ti(HBr)(NH)Br2*": "Ti to 1 N and 4 Ti; Br to 1 Ti (×3); N to 1 Ti", "Ti(NH)Br2*": "Ti to 1 N and 4 Ti; Br to 1 Ti (×2); N to 1 Ti"}, "along_the_path": {"before": {"eV_against_the_top_on_the_structures_mesh": -0.08, "parting_Ti1–Br2_Å": 2.95, "bonded": "Ti to 1 N and 4 Ti; Br to 1 Ti (×3); N to 1 Ti"}, "top": {"eV_against_the_top_on_the_structures_mesh": 0.0, "parting_Ti1–Br2_Å": 3.83, "bonded": "Ti to 1 N and 4 Ti; Br to 1 Ti (×2); N to 1 Ti"}, "after": {"eV_against_the_top_on_the_structures_mesh": -0.16, "parting_Ti1–Br2_Å": 4.96, "bonded": "Ti to 1 N and 4 Ti; Br to 1 Ti (×3); N to 1 Ti"}}, "at_the_top": {"bonds_to_the_slab_Å": {"Ti1–N(s)": [1.98], "Ti1–Ti(s)": [2.78, 3.08, 3.09, 3.35], "Br4–Ti(s)": [2.85], "Br5–Ti(s)": [2.88], "N6–Ti(s)": [2.05]}, "own_bonds_Å": {"Br2–H3": 1.49, "Ti1–Br4": 2.47, "Ti1–Br5": 2.54, "Ti1–N6": 1.79, "N6–H7": 1.02}, "bader_charge_e": -0.54, "bader_charges_e": {"Ti1": 1.67, "Br2": -0.28, "H3": 0.2, "Br4": -0.64, "Br5": -0.6, "N6": -1.25, "H7": 0.37}, "work_function_eV": {"clean": 3.17, "with_it": 3.79}, "d_band_centre_of_the_bonded_atoms_when_clean_eV": 0.79, "largest_move_of_a_slab_atom_Å": 0.19, "wavenumbers_cm-1": "26i 40 49 50 67 78 86 105 133 173 202 306 317 374 410 435 484 534 761 1897 3415", "structure_Å": "Ti1 0.00 0.00 2.08; Br2 3.40 1.52 2.96; H3 2.04 2.13 3.05; Br4 1.07 -2.11 2.79; Br5 -0.06 2.43 2.81; N6 -1.75 -0.37 2.07; H7 -2.48 -0.64 2.74; Ti(s) -0.10 2.22 -0.06; Ti(s) -1.84 -0.37 0.02; Ti(s) 0.76 -2.09 -0.05; Ti(s) 2.48 0.50 -0.12; N(s) 0.31 0.06 0.13"}}, "notes": ["HBr* has no energy, as it relaxed to Br* + H*.", "In RPBE the top lies below the reactants or the products, so the barrier is only the rise to the higher of those."], "doubts": ["Some of these results are doubtful; see the notes after them."], "notes_on_the_results": {"doubts": ["No minimum was found for HBr on this face, so the barrier leaves out the products. With HBr as a gas they lie 0.47 eV above the reactants in rev-vdW-DF2, and 0.39 eV above this top, so freeing it takes at least that much more."]}, "run_times": ["a search for a fragment's poses with the learned potential PET-MAD (103 atoms): 499 s on 16 vCPUs (AMD EPYC).", "a search for a step's saddles with the learned potential PET-MAD (103 atoms): 1,171 s on 16 vCPUs (AMD EPYC).", "rev-vdW-DF2 search for a saddle and its ends in our DFT code, with the learned potential PET-MAD choosing the steps (103 atoms): 331 s on 16 vCPUs (AMD EPYC).", "rev-vdW-DF2 relaxation of a slab in our DFT code (96 atoms): 72 s on 16 vCPUs (Intel Xeon).", "rev-vdW-DF2 single point on a slab in our DFT code, with a search for lower electronic states, 3 runs (96 to 103 atoms): 53 to 839 s each on 16 vCPUs (AMD EPYC, Intel Xeon).", "r²SCAN+rVV10 single point on a slab in our DFT code, with a search for lower electronic states, 2 runs (96 to 103 atoms): 141 to 204 s each on 16 vCPUs (AMD EPYC).", "optB88-vdW single point on a slab in our DFT code, with a search for lower electronic states, 2 runs (96 to 103 atoms): 53 to 59 s each on 16 vCPUs (AMD EPYC).", "RPBE single point on a slab in our DFT code, with a search for lower electronic states, 2 runs (96 to 103 atoms): 125 to 128 s each on 16 vCPUs (Intel Xeon).", "searches for saddles and their ends with a learned potential, and not DFT (103 atoms): 32 s on one shared H100.", "rev-vdW-DF2 force constants of an adsorbate by finite differences in our DFT code, 2 runs (103 atoms): 313 to 1,103 s each on 16 vCPUs (AMD EPYC, Intel Xeon)."]}